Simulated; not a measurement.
{"series": "Loss of NCO from B(NCO)Z2 as a radical, in the gas", "what_changes": "the ligand Z, which stays", "about": "These values are gathered from the members' own records, and the series may have further members that aren't given here. A pair of members is compared in the methods that have both. The methods disagree on it if two put it in opposite orders, each by more than any stated margin, and it's otherwise too close to tell if one is within that margin. Signs are counted likewise. A percentage is null where the mean size is within the margin. Agreement between methods doesn't show that they're right.", "quantities": [{"quantity": "the reaction's enthalpy at 298 K, in kJ/mol", "methods_and_checks": ["Single points, in Gaussian bases, on PBE0-D3(BJ) structures, with shared vibrational and spin–orbit terms. CCSD(T) is in a triple-zeta basis, with MP2's correction to quadruple zeta. A member may never have been made. The check that follows covers only the members that are marked as within it. On 36 measured main-group bond enthalpies (nearly all to H, halogens or alkyls, and none of them to Ga or In), ωB97M-V is off by a mean of 10 kJ/mol (3.1%), and passes the marks that were set beforehand."], "members": [{"member": "BH2(NCO) (Z = H)", "ωB97M-V": 579.5, "PBE0-D3(BJ)": 573.9, "r²SCAN-D4": 559.2, "ωB97M(2)": 578.5, "CCSD(T)": 567.4}, {"member": "BMe2(NCO) (Z = Me)", "ωB97M-V": 572.1, "PBE0-D3(BJ)": 562.1, "r²SCAN-D4": 546.7, "ωB97M(2)": 574.4, "CCSD(T)": 565.4}, {"member": "BCl2(NCO) (Z = Cl)", "ωB97M-V": 558.2, "PBE0-D3(BJ)": 546.7, "r²SCAN-D4": 530.1, "ωB97M(2)": 558.6, "CCSD(T)": 546.5}, {"member": "B(NCO)3 (Z = NCO, isocyanato)", "ωB97M-V": 553.6, "PBE0-D3(BJ)": 538.5, "r²SCAN-D4": 522.3, "ωB97M(2)": 557.1, "CCSD(T)": 548.1}], "agreement": {"margin": 4.0, "all methods": {"on_each_member's_sign": {"agree": 4, "disagree": 0}, "on_each_pair's_order": {"agree": 4, "disagree": 0, "too_close_to_tell": 2}}, "PBE0-D3(BJ) against ωB97M-V": {"on_each_member's_sign": {"agree": 4, "disagree": 0}, "on_each_pair's_order": {"agree": 6, "disagree": 0}, "mean_difference": -10.6, "mean_absolute_difference_as_percent_of_the_mean_size": 1.9, "mean_absolute_difference_in_changes_between_members_as_percent_of_their_mean_size": 32.8}, "r²SCAN-D4 against ωB97M-V": {"on_each_member's_sign": {"agree": 4, "disagree": 0}, "on_each_pair's_order": {"agree": 6, "disagree": 0}, "mean_difference": -26.3, "mean_absolute_difference_as_percent_of_the_mean_size": 4.6, "mean_absolute_difference_in_changes_between_members_as_percent_of_their_mean_size": 39.0}, "ωB97M(2) against ωB97M-V": {"on_each_member's_sign": {"agree": 4, "disagree": 0}, "on_each_pair's_order": {"agree": 5, "disagree": 0, "too_close_to_tell": 1}, "mean_difference": 1.3, "mean_absolute_difference_as_percent_of_the_mean_size": 0.3, "mean_absolute_difference_in_changes_between_members_as_percent_of_their_mean_size": 16.8}, "CCSD(T) against ωB97M-V": {"on_each_member's_sign": {"agree": 4, "disagree": 0}, "on_each_pair's_order": {"agree": 4, "disagree": 0, "too_close_to_tell": 2}, "mean_difference": -9.0, "mean_absolute_difference_as_percent_of_the_mean_size": 1.6, "mean_absolute_difference_in_changes_between_members_as_percent_of_their_mean_size": 27.1}}}, {"quantity": "the length of the bond that breaks, in Å", "methods_and_checks": ["Relaxed in PBE0-D3(BJ), in the DFT code. On 33 measured gas-phase bond lengths, PBE0-D3(BJ) is off by a mean of 0.009 Å (0.5%), and passes the marks that were set beforehand."], "members": [{"member": "BH2(NCO) (Z = H)", "PBE0-D3(BJ)": 1.404}, {"member": "BMe2(NCO) (Z = Me)", "PBE0-D3(BJ)": 1.431}, {"member": "BCl2(NCO) (Z = Cl)", "PBE0-D3(BJ)": 1.405}, {"member": "B(NCO)3 (Z = NCO, isocyanato)", "PBE0-D3(BJ)": 1.424}]}]}